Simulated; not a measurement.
{"series": "La in conducting carbides, on a metal's site", "what_changes": "the host", "about": "These values are gathered from the members' own records, and the series may have further members that aren't given here. A pair of members is compared in the methods that have both. The methods disagree on it if two put it in opposite orders, each by more than any stated margin, and it's otherwise too close to tell if one is within that margin. Signs are counted likewise. A percentage is null where the mean size is within the margin. Agreement between methods doesn't show that they're right.", "quantities": [{"quantity": "the solution energy from the guest's element, with the replaced atom going to its own pure element, in eV", "methods_and_checks": [{"for": ["TiC (Ti site)", "Ti₂AlC (Al site)", "Ti₂AlC (Ti site)", "Ti₃SiC₂ (Ti site)", "V₂AlC (Al site)", "V₂AlC (V site)", "ZrC (Zr site)", "NbC (Nb site)", "Mo₂C (Mo site)", "hexagonal MoC (Mo site)", "HfC (Hf site)", "TaC (Ta site)", "Ta₂AlC (Al site)", "Ta₂AlC (Ta site)", "Ta₂C (Ta site)", "WC (W site)", "W₂C (W site)"], "about": "Calculated in the DFT code at 0 K, at r²SCAN's structures, which began from a learned potential's search. The other methods are single points. These solution energies haven't been checked against measurements."}, {"for": ["VC (V site)"], "about": "The other methods are single points. These solution energies haven't been checked against measurements."}], "members": [{"member": "TiC (Ti site)", "r²SCAN": 7.5, "PBEsol": 7.27, "RPBE": 6.83, "optB86b-vdW": 7.11}, {"member": "Ti₂AlC (Al site)", "r²SCAN": 2.02, "PBEsol": 1.79, "RPBE": 1.99, "optB86b-vdW": 1.84}, {"member": "Ti₂AlC (Ti site)", "r²SCAN": 2.92, "PBEsol": 2.98, "RPBE": 2.81, "optB86b-vdW": 2.81}, {"member": "Ti₃SiC₂ (Ti site)", "r²SCAN": 2.78, "PBEsol": 3.03, "RPBE": 2.72, "optB86b-vdW": 2.96}, {"member": "VC (V site)"}, {"member": "V₂AlC (Al site)", "note": "Its own record lists a doubt.", "r²SCAN": 3.78, "PBEsol": 3.36, "RPBE": 3.4, "optB86b-vdW": 3.32}, {"member": "V₂AlC (V site)", "r²SCAN": 5.26, "PBEsol": 5.02, "RPBE": 4.73, "optB86b-vdW": 4.79}, {"member": "ZrC (Zr site)", "r²SCAN": 4.48, "PBEsol": 4.42, "RPBE": 4.19, "optB86b-vdW": 4.29}, {"member": "NbC (Nb site)", "note": "Its own record lists a doubt.", "r²SCAN": 4.02, "PBEsol": 4.14, "RPBE": 3.88, "optB86b-vdW": 3.91}, {"member": "Mo₂C (Mo site)", "r²SCAN": 3.2, "PBEsol": 3.28, "RPBE": 3.15, "optB86b-vdW": 3.08}, {"member": "hexagonal MoC (Mo site)", "r²SCAN": 6.13, "PBEsol": 6.02, "RPBE": 5.91, "optB86b-vdW": 5.86}, {"member": "HfC (Hf site)", "r²SCAN": 5.25, "PBEsol": 5.08, "RPBE": 4.76, "optB86b-vdW": 4.93}, {"member": "TaC (Ta site)", "r²SCAN": 4.19, "PBEsol": 4.25, "RPBE": 3.93, "optB86b-vdW": 4.0}, {"member": "Ta₂AlC (Al site)", "r²SCAN": 3.61, "PBEsol": 3.23, "RPBE": 3.34, "optB86b-vdW": 3.25}, {"member": "Ta₂AlC (Ta site)", "r²SCAN": 3.3, "PBEsol": 3.2, "RPBE": 3.0, "optB86b-vdW": 3.03}, {"member": "Ta₂C (Ta site)", "note": "Its own record lists a doubt.", "r²SCAN": 4.81, "PBEsol": 4.43, "RPBE": 4.54, "optB86b-vdW": 4.38}, {"member": "WC (W site)", "note": "Its own record lists a doubt.", "r²SCAN": 7.19, "PBEsol": 6.83, "RPBE": 6.82, "optB86b-vdW": 6.72}, {"member": "W₂C (W site)", "r²SCAN": 3.19, "PBEsol": 3.17, "RPBE": 3.04, "optB86b-vdW": 2.98}]}, {"quantity": "the migration barrier of the guest and a vacancy as a pair, along the easiest direction, in eV"}, {"quantity": "the activation energy at a fixed concentration of vacancies, in eV", "methods_and_checks": [{"for": ["TiC (Ti site)", "Ti₂AlC (Al site)", "V₂AlC (Al site)", "ZrC (Zr site)", "NbC (Nb site)", "Mo₂C (Mo site)", "hexagonal MoC (Mo site)", "HfC (Hf site)", "TaC (Ta site)", "Ta₂AlC (Al site)", "Ta₂C (Ta site)", "WC (W site)", "W₂C (W site)"], "about": "Calculated in the DFT code at 0 K, at r²SCAN's structures, which began from a learned potential's search. The other methods are single points. In compounds, activation energies were on average 51% off the measured ones, and 9 of 10 were too high. That misses our mark for the values."}, {"for": ["VC (V site)"], "about": "The other methods are single points. In compounds, activation energies were on average 51% off the measured ones, and 9 of 10 were too high. That misses our mark for the values."}]}, {"quantity": "the binding energy of the lowest pair of the guest and a vacancy, positive where they attract, in eV"}]}